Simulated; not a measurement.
{"formula": "Sc2(CN2)3", "space_group": "C2/m", "property": "refractive index and optical absorption", "method": {"name": "r²SCAN by independent particles, moved to HSE06's gap, without excitons, local fields, phonons or spin–orbit coupling", "program": "dft", "known_error": "In our tests on 54 crystals with direct gaps over 1.2 eV, it missed the refractive index measured below the gap by 3% on average, while Abbe numbers were about a quarter too high, and absorption near the edge was often only half the measured."}, "notes": ["Local fields, which are strong in a molecule or a molecular ion, would lower the index most along its bonds, and can halve the birefringence.", "The onsets share the error of HSE06's gap. In our tests on 150 semiconductors to which it gave 1 to 4 eV, HSE06 missed the measured gap by 0.3 eV on average, and was up to about 1 eV too narrow in ionic ones.", "Coordinates of k are in the reciprocal axes of the conventional cell.", "The remaining notes are on the crystal's structure and ground state.", "The gap in r²SCAN is typically 20 to 30% too narrow, by our tests."], "values": {"refractive_index_at_long_wavelengths": 2.23, "electronic_permittivity": 5.13, "refractive_index_at_589_nm": 2.32, "refractive_index_at_589_nm_by_polarisation": {"along b": 1.93, "at 5° from a": 2.03, "nearly perpendicular to the ab plane": 3.0}, "birefringence_at_long_wavelengths": 0.93, "birefringence_at_589_nm": 1.069, "abbe_number": 16, "onset_of_direct_absorption_at_1_per_μm_eV": 3.31, "onset_above_band_gap_eV": 0.41, "onset_of_direct_absorption_at_10_per_μm_eV": 4.34, "direct_absorption_at_589_nm_per_μm": 0, "efficiency_of_an_ideal_solar_cell_0.5_μm_thick_by_direct_absorption_percent": 1.9}, "structure": {"cell": {"a": 13.624, "b": 3.507, "c": 5.061, "beta": 95.84}, "sites": [["Sc", "4i", 0.1331, 0, 0.5651], ["C", "2a", 0, 0, 0], ["C", "4i", 0.3287, 0, 0.9074], ["N", "4i", 0.0131, 0, 0.2424], ["N", "4i", 0.3087, 0, 0.6628], ["N", "4i", 0.3449, 0, 0.1455]], "relaxed_in": "r²SCAN", "starting_structure": "a calculated one from the Alexandria database"}, "ground_state": {"method": "r²SCAN", "program": "dft", "energy_above_hull_meV_per_atom": 66, "magnetic_order": "none"}, "notes_on_the_results": {"notes": ["Every transition is moved up by 0.89 eV, which makes the least direct gap 3.31 eV, as in HSE06. The band gap in HSE06 is 2.90 eV, and without phonons nothing is absorbed between the two.", "The transition across r²SCAN's least direct gap, at a point near k = (1, 0.4, 0), is weak: its Kane energy 2|p|²/m is 0.74 eV, as a mean over polarisations. The first transition at that point whose mean Kane energy is 1 eV or more lies 1.57 eV higher.", "Some polarisation reaches 1 per μm at 3.31 eV, and at 3.88 eV all of them do, a spread of 0.57 eV. The first polarisation lies nearly perpendicular to the ab plane and the last along b, 90° apart.", "Up to 10 eV, the mean ε₂, smoothed, has peaks of 1.5 at 3.5 eV, 7.0 at 5.3 eV, 6.9 at 6.2 eV and 4.9 at 9.1 eV.", "The mean indices, the absorption, its onsets and the efficiency are from n and k averaged over the three principal polarisations, whose permittivities are the eigenvalues of the complex tensor. The electronic permittivity is the mean of those eigenvalues in the static limit, and so needn't be the mean index squared.", "Sunlight (AM1.5G) offers 2.4 mA/cm² above the band gap of 2.90 eV, of which a film 500 nm thick on a mirror, with no reflection at its front, absorbs 0.8 by direct transitions. With only the radiative loss of a perfect absorber with that gap, a film's efficiency would be 1.9%. With so indirect a gap a real film also absorbs with a phonon's help, as silicon does, and could be far more efficient.", "The remaining notes are on the crystal's structure and ground state.", "The crystal lies 66 meV per atom above another structure of this formula, one from the Materials Project in space group R-3c."]}, "run_times": {"this_property": ["HSE06 single point with band energies (11 atoms, 100 k-points, bands at 5 k-points): 15 s on 16 vCPUs (AMD EPYC).", "r²SCAN single point with independent-particle optics, 2 runs (11 atoms, 144 k-points): 12 s (1 k-point for the optics, 26 empty bands) and 4.0 min (39 empty bands) on 4 vCPUs (AMD EPYC).", "Together these used 21 vCPU-minutes."]}}